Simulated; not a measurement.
{"formula": "LiMo2(PO4)3", "space_group": "P-1", "property": "magnetic ground state among collinear orders", "method": {"name": "r²SCAN+U (U = 2.7 eV on Mo)", "program": "dft", "known_error": "On oxides and halides with a U in our tests, it told rightly whether a magnet has a net moment or is an antiferromagnet in 158 of 184, missed measured ordered moments by 0.3 μB on average, and gave an order to 10 of 11 that really have none. Its competing phases and elements may have used any of our builds. Put on one zero, their energies agreed within 0.13 meV per atom in nine of ten, but about one magnetic run in fifty ended in another state."}, "notes": ["The moments are spins alone, and a site's is that within a sphere whose radius is about 0.4 of its atom's shortest bond. That holds only a third to three quarters of a 4d or 5d ion's spin.", "A label such as Mo1 counts that element's sites, in the structure's order.", "The gap in r²SCAN+U may be too narrow, but a U on Mo or W can also open a gap in a crystal that is really a metal."], "caution": "Some of these results are doubtful; see the notes after them.", "values": {"magnetic_order": "antiferromagnetic", "kind_of_order_is_decided_in_this_method": true, "net_moment_μB_per_formula_unit": 0.0, "site_moments_μB": {"Mo1": [1.1, -1.1], "Mo2": [1.11, -1.11]}, "list_of_orders": [{"order": "spins opposed in none of the Mo1–Mo2 pairs at 4.78 Å, none of the Mo1–Mo1 pairs at 4.91 Å, all at 4.95 Å and none at 4.98 Å", "energy_meV_per_magnetic_atom": -0.8}, {"order": "the ground state's order (spins opposed in all of the Mo1–Mo2 pairs at 4.78 Å, all of the Mo1–Mo1 pairs at 4.91 Å, all at 4.95 Å and all at 4.98 Å)", "energy_meV_per_magnetic_atom": -0.7}, {"order": "spins opposed in none of the Mo1–Mo2 pairs at 4.78 Å, none of the Mo1–Mo1 pairs at 4.91 Å, all at 4.95 Å and all at 4.98 Å", "energy_meV_per_magnetic_atom": -0.4}, {"order": "parallel spins", "energy_meV_per_magnetic_atom": 0}]}, "structure": {"cell": {"a": 8.439, "b": 8.39, "c": 8.978, "alpha": 63.12, "beta": 62.74, "gamma": 60.56}, "sites": [["Li", "2i", 0.2539, 0.0744, 0.3655], ["Mo", "2i", 0.1526, 0.6463, 0.5559], ["Mo", "2i", 0.3584, 0.8417, 0.9294], ["P", "2i", 0.0395, 0.9713, 0.7417], ["P", "2i", 0.2402, 0.4725, 0.2433], ["P", "2i", 0.4712, 0.2447, 0.7508], ["O", "2i", 0.0074, 0.8225, 0.7106], ["O", "2i", 0.0333, 0.4983, 0.2907], ["O", "2i", 0.0448, 0.1436, 0.5728], ["O", "2i", 0.1146, 0.9717, 0.1003], ["O", "2i", 0.2391, 0.8845, 0.7616], ["O", "2i", 0.2696, 0.5232, 0.3721], ["O", "2i", 0.3049, 0.6013, 0.0591], ["O", "2i", 0.3384, 0.4473, 0.685], ["O", "2i", 0.3337, 0.8031, 0.3922], ["O", "2i", 0.3718, 0.2636, 0.2483], ["O", "2i", 0.3953, 0.093, 0.7913], ["O", "2i", 0.4918, 0.2274, 0.9185]], "relaxed_in": "r²SCAN+U (U = 2.7 eV on Mo)", "starting_structure": "a calculated one from the Materials Project"}, "ground_state": {"method": "r²SCAN+U", "program": "dft", "energy_above_hull_meV_per_atom": 6}, "notes_on_the_results": {"notes": ["By their coarse meshes of k-points, the list's energies can be several meV off.", "The lowest orders that were compared lie within 1 meV per magnetic atom of each other, so in this method the crystal would order only below about 10 K, if at all, unless other pairs of spins couple more strongly.", "Spins are opposed in all of the Mo1–Mo2 pairs at 4.78 Å and in all of the Mo2–Mo2 pairs at 4.79 Å. The spins form alternating (011) layers, 2.6 to 3.5 Å apart.", "This is the lowest state found from 35 collinear starts. The list's distances and energies, per Mo, are from rougher runs with fewer k-points, on the structure relaxed from parallel spins. With the full k-points, and relaxed only where that promised a gain, this state lies 0.7 meV per Mo below parallel spins. Relaxing this order promised next to no gain, so its structure is the one to which the parallel start relaxed. The order that is lowest in the list has no final run to set against this one, so the pattern of the opposed spins is in doubt. The list leaves out further states, from −0.4 up.", "The electrons with a U may settle in several states, and this is the lowest that a search found in this cell."]}}